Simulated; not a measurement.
{"formula": "ZnWO4", "space_group": "P2/c", "property": "sound speeds, the Debye temperature, and rough estimates of the thermal conductivity", "method": {"name": "Christoffel's equation for sound, starting from the crystal as relaxed in optB88-vdW", "program": "VASP 6.6.1", "run_in": "optB88-vdW", "by_quantity": ["Debye temperature, longitudinal speed of sound, transverse speed of sound: optB88-vdW, from the elastic constants"], "in_general": "The elastic constants, from strained cells in the ground state's own method, give the speeds and the Debye temperature. Cahill's model gives the conductivity of a glass, and Slack's formula a rough one for the crystal, with no scattering calculated and the anharmonicity guessed from Poisson's ratio. In our test on 51 measured crystals, with r²SCAN's elastic constants, Slack's was typically off by a factor of 2.6, either way. The ground state's own program gives the stresses. Our own scripts fit the elastic constants to them, and apply the published formulas."}, "values": {"longitudinal_sound_speed_of_a_polycrystal_in_km/s": 5.3, "shear_sound_speed_of_a_polycrystal_in_km/s": 2.59, "Debye_mean_of_the_sound_speeds_in_km/s": 2.88, "highest_sound_speed_in_any_direction_in_km/s": 6.02, "lowest_sound_speed_in_any_direction_in_km/s": 1.79, "acoustic_impedance_of_a_polycrystal_in_MRayl": 41.0, "Debye_temperature_from_the_elastic_constants_in_K": 383, "least_lattice_thermal_conductivity_at_300_K_by_Cahill's_model_in_W/(m_K)": 1.02, "lattice_thermal_conductivity_at_300_K_by_Slack's_formula_in_W/(m_K)": 2.9}, "structure": {"cell": {"a": 4.698, "b": 5.774, "c": 4.957, "beta": 90.62}, "sites": [["Zn", "2e", 0, 0.1796, 0.25], ["W", "2f", 0.5, 0.6816, 0.25], ["O", "4g", 0.2442, 0.1237, 0.597], ["O", "4g", 0.2827, 0.3946, 0.0637]], "relaxed_in": "optB88-vdW", "starting_structure": "a measured one from the Crystallography Open Database"}, "notes_on_the_results": {"notes": ["Sound, from the elastic constants by VASP's optB88-vdW: in a polycrystal 5.30 km/s lengthwise and 2.59 in shear, from a bulk modulus of 149 GPa, a shear modulus of 51.8 GPa and a density of 7.74 g/cm³. Its acoustic impedance is 41.0 MRayl.", "The three waves' speeds in km/s are 5.35, 2.94 and 1.79 along a; 5.08, 2.90 and 1.79 along b; 5.98, 2.96 and 2.90 along c. Over all directions they range from 1.79 to 6.02.", "Debye temperature: 383 K, from a mean speed of 2.88 km/s, which is over the single crystal's directions and weights the slowest waves most.", "Cahill's model gives 1.02 W/(m K) at 300 K for the conductivity that its lattice would have as a glass, which is roughly the least that it could have.", "Slack's formula gives 2.9 W/(m K) at 300 K, for 12 atoms in the primitive cell and a Grüneisen parameter of 2.08, which is only guessed from Poisson's ratio, 0.34. No scattering of phonons was calculated."]}, "run_times": {"this_calculation": ["The learned potential PET-OMat, finite-difference Hessian to precondition DFT's relaxation, 9 runs (12 atoms): 9 to 11 s each on 4 vCPUs (AMD EPYC), summing to 92 s.", "VASP, optB88-vdW relaxation in a fixed cell for the elastic constants, 9 runs (12 atoms, 150 k-points): from 2.7 min (3 steps) to 8.7 min (5 steps) on 16 vCPUs, summing to 43 min.", "Together these used 12 vCPU-hours."]}}